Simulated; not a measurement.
{"title": "Na dissolved in Ni₂Al₃", "series": ["Guests in Ni₂Al₃, on the Al site", "Guests in Ni₂Al₃, on the Ni site", "Na in intermetallic compounds, on a host atom's site"], "method": "Plane-wave PAW DFT in our DFT code, in a neutral periodic cell of the ideal crystal, of fixed size, at 0 K, with no zero-point energy or spin–orbit coupling. The learned potential PET-MAD-S 1.6 proposed starting structures, and gives none of the values. r²SCAN relaxed them with quicker settings: a 2×2×2 k-mesh, a smearing of 0.2 eV, coarser grids, larger cores for a host's late metals, and plane waves that fade out around 390 eV. r²SCAN's energies are single points at those structures, on a 6×6×6 mesh (interpolated from a coarser one) with that cutoff at 510 eV and a search for lower electronic and magnetic states, and are extrapolated from a smearing of 0.1 eV to none. PBEsol, RPBE and optB86b-vdW gave single points on the coarse mesh, with spin only where r²SCAN has moments and with those structures stretched to each one's own lattice, and take r²SCAN's correction for the mesh.", "definitions": "A solution energy is that of putting one guest atom in the crystal, and is positive where that costs energy. The guest comes from body-centred cubic Na. A removed host atom goes to a reservoir at either of two limits. Each is where the host meets that pure element (face-centred cubic Ni; face-centred cubic Al) or, if that comes first, where the other element's vacancies cost nothing. Each method has its own limits, which are named as in r²SCAN. These are outer bounds, which ignore antisites, the host's other compounds and any that the guest would form. A relaxation volume is by how much the defect would swell the crystal at a fixed shape (which the bulk modulus also assumes), from the cell's pressure. The strain energy is roughly what that swelling would take off the solution energy, and hasn't been taken off. A route's highest saddle includes the making of any vacancy, and so is its activation energy in equilibrium, along its easiest direction. Routes and sites that aren't listed aren't compared, and may be lower.", "known_errors": "These solution energies haven't been checked against measurements. In compounds, activation energies were on average 51% off the measured ones, and 9 of 10 were too high. That misses our mark for the values. In tests, a final mesh 1.6 times as dense moved 9 solution energies by 0.03 eV on average (0.9% of their size, and 0.06 eV at most). Cells of twice the size moved 15 solution energies by 0.05 eV on average (1.4% of their size, and 0.19 eV at most). VASP in our DFT code's place moved 9 solution energies by 0.01 eV on average (0.3% of their size, and 0.03 eV at most).", "doubts": ["Some of these results are doubtful; see the notes after them."], "host": {"name": "Ni₂Al₃", "structure": "Ni₂Al₃ type", "space_group": "P-3m1 (164)", "r²SCAN lattice constants, Å": [4.005, 4.005, 4.869], "r²SCAN bulk modulus, GPa": 145, "supercell": "90 sites, at least 11.96 Å from their images", "formation energy, eV per atom": {"r²SCAN": -0.64, "PBEsol": -0.62, "RPBE": -0.6, "optB86b-vdW": -0.62}, "r²SCAN mean Bader charges, e": {"Ni": -2.75, "Al": 1.83}, "r²SCAN chemical potentials, in eV from the pure elements'": {"Ni-rich": {"Ni": 0.0, "Al": -1.06}, "Al-rich": {"Ni": -1.6, "Al": 0.0}}}, "sites": {"on the Ni site": {"solution energy, eV": {"against pure Ni": {"r²SCAN": 4.21, "PBEsol": 4.12, "RPBE": 4.0, "optB86b-vdW": 3.98}, "Ni-rich": {"r²SCAN": 4.21, "PBEsol": 4.12, "RPBE": 4.0, "optB86b-vdW": 3.98}, "Al-rich": {"r²SCAN": 2.61, "PBEsol": 2.57, "RPBE": 2.51, "optB86b-vdW": 2.44}}, "agreement": "r²SCAN, PBEsol, RPBE and optB86b-vdW put its value against pure Ni from 3.98 to 4.21 eV, a spread of 5% of r²SCAN's value.", "in r²SCAN": {"guest's nearest atoms' distances, Å": {"Al": [2.52, 2.64, 2.64, 2.64, 2.64, 2.73, 2.73, 2.73], "Ni": [2.8, 2.8, 2.8]}, "guest's Bader charge, e": 0.68, "guest's Bader volume, Å³": 7.0, "guest's moment, μB": 0.0, "relaxation volume, Å³": 14.1, "those distances in the perfect crystal, Å": {"Al": [2.42, 2.42, 2.42, 2.42, 2.44, 2.52, 2.52, 2.52], "Ni": [2.72, 2.72, 2.72]}, "guest's distance from the site, Å": 0.16, "largest move of a host atom, Å": 0.27, "strain energy of the fixed cell, eV": 0.07, "atoms around the guest (x y z from it, Å)": "Al 0.00 0.00 2.52; Al 0.00 0.00 -2.64; Al 0.00 -2.40 -1.10; Al -2.08 1.20 -1.10; Al 2.08 1.20 -1.09; Al -2.23 -1.29 0.90; Al 0.00 2.58 0.90; Al 2.23 -1.29 0.90; Ni -2.01 -1.16 -1.57; Ni 2.01 -1.16 -1.57; Ni 0.00 2.32 -1.57"}}, "on the Al site": {"solution energy, eV": {"against pure Al": {"r²SCAN": 3.14, "PBEsol": 3.07, "RPBE": 2.92, "optB86b-vdW": 2.89}, "Ni-rich": {"r²SCAN": 2.08, "PBEsol": 2.03, "RPBE": 1.93, "optB86b-vdW": 1.86}, "Al-rich": {"r²SCAN": 3.14, "PBEsol": 3.07, "RPBE": 2.92, "optB86b-vdW": 2.89}}, "agreement": "r²SCAN, PBEsol, RPBE and optB86b-vdW put its value against pure Al from 2.89 to 3.14 eV, a spread of 8% of r²SCAN's value.", "in r²SCAN": {"guest's nearest atoms' distances, Å": {"Ni": [2.52, 2.59, 2.65, 2.65, 2.65], "Al": [2.76, 2.76, 2.76, 2.94, 2.94, 2.94]}, "guest's Bader charge, e": 0.73, "guest's Bader volume, Å³": 7.2, "guest's moment, μB": 0.0, "relaxation volume, Å³": 7.4, "those distances in the perfect crystal, Å": {"Ni": [2.42, 2.44, 2.52, 2.52, 2.52], "Al": [2.73, 2.73, 2.73, 2.88, 2.88, 2.88]}, "guest's distance from the site, Å": 0.09, "largest move of a host atom, Å": 0.17, "strain energy of the fixed cell, eV": 0.02, "atoms around the guest (x y z from it, Å)": "Ni 0.00 0.00 2.52; Ni 0.00 0.00 -2.59; Ni -2.08 1.20 -1.13; Ni 2.08 1.20 -1.13; Ni 0.00 -2.40 -1.13; Al -2.08 1.20 1.38; Al 2.08 1.20 1.38; Al 0.00 -2.40 1.38; Al 0.00 2.30 -1.83; Al -1.99 -1.15 -1.83; Al 1.99 -1.15 -1.83", "each Wyckoff site's energy over the lowest, with the quicker settings, eV": [["1a", 0.2], ["2d", 0.0]]}}}, "compared": {"Ni-rich": {"lowest of these sites": {"r²SCAN": "Al site", "PBEsol": "Al site", "RPBE": "Al site", "optB86b-vdW": "Al site"}, "each route's highest saddle over the guest on its lowest site, eV": {"by Ni vacancies": {"r²SCAN": 5.61, "PBEsol": 5.5, "RPBE": 5.09, "optB86b-vdW": 5.41}, "by Al vacancies": {"r²SCAN": 2.92, "PBEsol": 2.69, "RPBE": 2.43, "optB86b-vdW": 2.52}}, "lowest of these routes": {"r²SCAN": "by Al vacancies", "PBEsol": "by Al vacancies", "RPBE": "by Al vacancies", "optB86b-vdW": "by Al vacancies"}}, "Al-rich": {"lowest of these sites": {"r²SCAN": "Ni site", "PBEsol": "Ni site", "RPBE": "Ni site", "optB86b-vdW": "Ni site"}, "each route's highest saddle over the guest on its lowest site, or in a pair with a vacancy where that lies lower, eV": {"by Ni vacancies": {"r²SCAN": 2.71, "PBEsol": 2.46, "RPBE": 2.29, "optB86b-vdW": 2.38}, "by Al vacancies": {"r²SCAN": 5.34, "PBEsol": 4.82, "RPBE": 4.59, "optB86b-vdW": 4.64}}, "such a pair's depth under the lowest site, with its vacancy paid for and with no clusters, eV": {"on Ni sites": {"r²SCAN": 0.82, "PBEsol": 0.59, "RPBE": 0.76, "optB86b-vdW": 0.64}}, "lowest of these routes": {"r²SCAN": "by Ni vacancies", "PBEsol": "by Ni vacancies", "RPBE": "by Ni vacancies", "optB86b-vdW": "by Ni vacancies"}}}, "notes_on_the_results": {"doubts": ["The route by Ni vacancies has doubts, which its own record lists.", "The route by Al vacancies has doubts, which its own record lists."]}, "run_times": ["r²SCAN relaxation of the perfect supercell, in our DFT code (90 atoms): 26 s on 16 vCPUs (AMD EPYC).", "r²SCAN single points at the full cutoff, on the fine mesh with a search for lower electronic states, and on the coarse mesh, in our DFT code, 3 runs (90 atoms): 25 to 36 s each on one H100.", "single points in PBEsol, RPBE, optB86b-vdW, in our DFT code, 3 runs (90 atoms): 9 to 13 s each on one H100.", "relaxations of a reference crystal or molecule in each functional, in our DFT code, 8 runs (1 to 5 atoms): 6 to 34 s each on 8 vCPUs (AMD EPYC, Intel Xeon).", "a search for single sites' forms with the learned potential PET-MAD-S 1.6, which only proposes structures, 2 runs (90 atoms): 92 to 146 s each on 4 vCPUs (AMD EPYC).", "r²SCAN relaxations of one site, in our DFT code, 2 runs (90 atoms): 26 to 60 s each on 8 vCPUs (AMD EPYC 9755)."]}